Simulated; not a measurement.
{"formula": "NaSrBiSe3", "space_group": "P2_1/m", "property": "refractive index and optical absorption", "method": {"name": "r²SCAN+rVV10 by independent particles, moved to HSE06's gap, without excitons, local fields, phonons or spin–orbit coupling", "program": "dft", "known_error": "In our tests on 54 crystals with direct gaps over 1.2 eV, it missed the refractive index measured below the gap by 3% on average, while Abbe numbers were about a quarter too high, and absorption near the edge was often only half the measured."}, "notes": ["If p, d or f levels of Bi form a band edge, spin–orbit coupling mixes them, which can brighten a weak or forbidden transition, though not one that parity forbids, and can shrink the spread between polarisations.", "The onsets share the error of HSE06's gap. In our tests on 56 compounds of Tl, Pb or Bi, HSE06 without spin–orbit coupling missed the measured gap by 0.5 eV on average, and was usually too wide.", "Coordinates of k are in the reciprocal axes of the conventional cell.", "The remaining notes are on the crystal's structure and ground state.", "Without spin–orbit coupling, the gap in r²SCAN+rVV10 of a compound of Pb, Bi or Po can be far wider than the real one, as it is in PbTe and Bi₂Te₃.", "With spin–orbit coupling a gap in r²SCAN+rVV10 is usually too narrow, so it needn't be nearer the real one than the gap without."], "caution": "Some of these results are doubtful; see the notes after them.", "values": {"refractive_index_at_long_wavelengths": 2.76, "electronic_permittivity": 7.59, "refractive_index_at_589_nm": 3.12, "refractive_index_at_589_nm_by_polarisation": {"at 34° from a": 3.01, "at 34° from c": 3.06, "along b": 3.28}, "birefringence_at_long_wavelengths": 0.144, "birefringence_at_589_nm": 0.265, "abbe_number": null, "onset_of_direct_absorption_at_1_per_μm_eV": 2.44, "onset_above_band_gap_eV": 0.23, "onset_of_direct_absorption_at_10_per_μm_eV": 2.94, "direct_absorption_at_589_nm_per_μm": 0, "efficiency_of_an_ideal_solar_cell_0.5_μm_thick_by_direct_absorption_percent": 12.6}, "structure": {"cell": {"a": 7.483, "b": 4.271, "c": 10.503, "beta": 89.98}, "sites": [["Na", "2e", 0.2501, 0.25, 0.0028], ["Sr", "2e", 0.5842, 0.25, 0.3274], ["Bi", "2e", 0.905, 0.25, 0.6841], ["Se", "2e", 0.2424, 0.25, 0.4951], ["Se", "2e", 0.5979, 0.25, 0.8341], ["Se", "2e", 0.93, 0.25, 0.1703]], "relaxed_in": "r²SCAN+rVV10", "starting_structure": "a calculated one from the Alexandria database"}, "ground_state": {"method": "r²SCAN+rVV10", "program": "dft", "energy_above_hull_meV_per_atom": 27, "magnetic_order": "none"}, "notes_on_the_results": {"notes": ["Every transition is moved up by 0.32 eV, which makes the least direct gap 2.35 eV, as in HSE06. The band gap in HSE06 is 2.21 eV, and without phonons nothing is absorbed between the two.", "The transition across r²SCAN+rVV10's least direct gap, at the zone-boundary point k = (0, 0, 0.5), is weak: its Kane energy 2|p|²/m is 0.73 eV, as a mean over polarisations. The first transition at that point whose mean Kane energy is 1 eV or more lies 0.20 eV higher.", "Some polarisation reaches 1 per μm at 2.36 eV, and at 2.59 eV all of them do, a spread of 0.23 eV. The first polarisation lies at 34° from c and the last at 44° from a, 80° apart.", "Up to 9 eV, the mean ε₂, smoothed by 0.1 eV, has peaks of 16 at 4.3 eV and 4.4 at 7.9 eV.", "The mean index rises by 0.4523 from 656 to 486 nm, for an Abbe number of 4.7, which doesn't count, since the crystal absorbs at or near those wavelengths.", "Sunlight (AM1.5G) offers 10.4 mA/cm² above the band gap of 2.21 eV, of which a film 500 nm thick on a mirror, with no reflection at its front, absorbs 7.2 by direct transitions. With only the radiative loss of a perfect absorber with that gap, a film's efficiency would be 12.6%.", "Spin–orbit coupling, which is left out, narrows the least direct gap by 0.59 eV, and may move the onsets by as much. The absorption at 589 nm could then be much stronger. A solar cell's efficiency could be far from this one."]}, "run_times": {"this_property": ["HSE06 single point with band energies (12 atoms, 30 k-points, bands at 6 k-points): 49 s on 16 vCPUs (Intel Xeon).", "r²SCAN+rVV10 single point with independent-particle optics (12 atoms, 48 k-points, 24-point k-mesh for the optics, 152 bands, k·p interpolation between the k-points): 61 s on 4 vCPUs (AMD EPYC).", "r²SCAN+rVV10 single point with independent-particle optics (12 atoms, 48 k-points, 1 k-point for the optics, 33 empty bands): 29 s on 4 vCPUs (AMD EPYC).", "Together these used 19 vCPU-minutes."]}}